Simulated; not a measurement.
{"formula": "Ce6PSe3S2", "space_group": "C2/m", "property": "Bader charges", "method": {"name": "r²SCAN, with Bader's analysis of the density", "program": "our DFT code", "known_error": "In our tests on over 100 crystals, our DFT code's and VASP's mean charges of an element differed by 0.01 e in the median, and by about 0.3 e at most, in perchlorates, where our DFT code's match a calculation with all the electrons."}, "notes": ["A Bader charge is not an oxidation state: in a salt it's usually smaller, and in an alloy it also counts how the atoms share the space.", "Our own script averages the atoms' charges, and gives any maximum of the density on a bond between two like atoms of a non-metal or metalloid to those atoms.", "Electrons between the atoms, as in an electride, count as an atom's unless the density has a maximum there.", "The remaining notes are on the crystal's structure and ground state.", "r²SCAN leaves the 4f electron of trivalent Ce at the Fermi level, which can make an insulator a metal. A partly filled 4f shell has several states in r²SCAN, and a calculation can end in one that is up to 0.1 eV per atom above the lowest.", "r²SCAN can give a metal moments that are too large, or that the real one lacks, and can choose the wrong order."], "caution": "The crystal's structure or ground state is in some doubt; see the notes after the results.", "values": {"mean_charges_e": {"Ce": 1.56, "P": -1.92, "Se": -1.44, "S": -1.56}, "mean_basin_volumes_Å3": {"Ce": 22.2, "P": 30.5, "Se": 32.3, "S": 27.8}}, "structure": {"cell": {"a": 7.255, "b": 12.571, "c": 7.339, "beta": 109.23}, "sites": [["Ce", "4i", 0.2534, 0, 0.7673], ["Ce", "8j", 0.2428, 0.1653, 0.2324], ["P", "2a", 0, 0, 0], ["Se", "2d", 0, 0.5, 0.5], ["Se", "4h", 0, 0.1669, 0.5], ["S", "4g", 0, 0.3333, 0]], "relaxed_in": "r²SCAN", "starting_structure": "a calculated one from the Alexandria database"}, "ground_state": {"method": "r²SCAN", "program": "our DFT code", "energy_above_hull_meV_per_atom": 0, "magnetic_order": "antiferromagnetic", "kind_of_order_is_decided_in_this_method": false}, "notes_on_the_results": {"notes": ["The remaining notes are on the crystal's structure and ground state.", "The magnetic order is undecided, since the lowest states are too close to rank with confidence."]}, "run_times": {"this_property": ["Our DFT code, r²SCAN single point with Bader charges, with its SCF unconverged (24 atoms, 144 k-points, spin-polarised): 3.9 min on 16 vCPUs (AMD EPYC).", "Our DFT code, r²SCAN single point with Bader charges (24 atoms, 144 k-points, spin-polarised): 21 min on 32 vCPUs (AMD EPYC).", "Together these used 12 vCPU-hours."]}}